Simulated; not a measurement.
{"series": "Reduction of V(V) with 2 × fluoride, at a net charge of q, to V(IV), with no proton", "what_changes": "the net charge q, by protons", "about": "These values are gathered from the members' own records, and the series may have further members that aren't given here. A pair of members is compared in the methods that have both. The methods disagree on it if two put it in opposite orders, each by more than any stated margin, and it's otherwise too close to tell if one is within that margin. Signs are counted likewise. A percentage is null where the mean size is within the margin. Agreement between methods doesn't show that they're right.", "quantities": [{"quantity": "standard potential against the hydrogen electrode, in V, with 12 outer waters", "methods_and_checks": ["Single points in def2-TZVPD and SMD water, with any CCSD(T) in a local approximation (DLPNO) and near its basis limit, on B3LYP-D4's structures and vibrations of the lowest forms that a learned potential proposed, at 25 °C. Any CCSD(T) has ωB97M-V's outer waters. All methods share their arrangements, which scatter by about 6 kJ/mol a solute, so small differences between members may be chance. Against 76 potentials that were measured, or follow from measured constants, ωB97M-V's values with 12 outer waters were 0.20 V off on average (34% of their mean size), with a mean error of +0.12. The other methods' average misses were: PBE0-D3(BJ) 0.19, r²SCAN-D4 0.31, CCSD(T) 0.08 (on 12). Between like-charged cases that differ only in the ion or the ligand, the 104 changes were off by 35% of their measured mean size, and 96% of the 83 of 0.2 V or more had the right sign. Within one oxidation state, the 46 changes were off by 14% of their measured mean size, and 100% of the 35 of 0.2 V or more had the right sign. The check of ωB97M-V, whose marks were 0.3 V, 50% and 85%, was passed."], "members": [{"member": "q = +1", "note": "[VOF₂(H₂O)₃]⁺ + e⁻ ⇌ [VOF₂(H₂O)₃].", "ωB97M-V": 1.44, "PBE0-D3(BJ)": 1.23, "r²SCAN-D4": 0.65}, {"member": "q = 0", "note": "[VOF₂(OH)(H₂O)₂] + e⁻ ⇌ [VOF₂(OH)(H₂O)]⁻ + H₂O. Its record lists a doubt.", "ωB97M-V": 1.1, "PBE0-D3(BJ)": 1.13, "r²SCAN-D4": 0.5}, {"member": "q = −1", "note": "[VO₂F₂]⁻ + H₂O + e⁻ ⇌ [VOF₂(OH)₂]²⁻.", "ωB97M-V": 0.59, "PBE0-D3(BJ)": 0.41, "r²SCAN-D4": -0.02}], "agreement": {"margin": 0.05, "all methods": {"on_each_member's_sign": {"agree": 2, "disagree": 0, "too_close_to_tell": 1}, "on_each_pair's_order": {"agree": 3, "disagree": 0}}, "PBE0-D3(BJ) against ωB97M-V": {"on_each_member's_sign": {"agree": 3, "disagree": 0}, "on_each_pair's_order": {"agree": 3, "disagree": 0}, "mean_difference": -0.12, "mean_absolute_difference_as_percent_of_the_mean_size": 13.4, "mean_absolute_difference_in_changes_between_members_as_percent_of_their_mean_size": 28.2}, "r²SCAN-D4 against ωB97M-V": {"on_each_member's_sign": {"agree": 2, "disagree": 0, "too_close_to_tell": 1}, "on_each_pair's_order": {"agree": 3, "disagree": 0}, "mean_difference": -0.667, "mean_absolute_difference_as_percent_of_the_mean_size": 63.9, "mean_absolute_difference_in_changes_between_members_as_percent_of_their_mean_size": 22.4}}}, {"quantity": "standard potential against the hydrogen electrode, in V, with no outer waters", "methods_and_checks": ["Single points in def2-TZVPD and SMD water, with any CCSD(T) in a local approximation (DLPNO) and near its basis limit, on B3LYP-D4's structures and vibrations of the lowest forms that a learned potential proposed, at 25 °C. Each species' form was chosen by ωB97M-V, allowing for outer waters, and so needn't be its lowest without them, or in another method. Against 76 potentials that were measured, or follow from measured constants, ωB97M-V's values with no outer waters were 0.47 V off on average (83% of their mean size), with a mean error of +0.43. The other methods' average misses were: PBE0-D3(BJ) 0.36, r²SCAN-D4 0.27, LC-ωPBE-D3(BJ) 0.44, CCSD(T) 0.29 (on 12). Between like-charged cases that differ only in the ion or the ligand, the 104 changes were off by 29% of their measured mean size, and 99% of the 83 of 0.2 V or more had the right sign. Within one oxidation state, the 46 changes were off by 18% of their measured mean size, and 100% of the 35 of 0.2 V or more had the right sign. The check of ωB97M-V, whose marks were 0.3 V, 50% and 85%, was missed."], "members": [{"member": "q = +1", "note": "[VOF₂(H₂O)₃]⁺ + e⁻ ⇌ [VOF₂(H₂O)₃].", "ωB97M-V": 1.86, "PBE0-D3(BJ)": 1.55, "r²SCAN-D4": 1.0, "LC-ωPBE-D3(BJ)": 1.67}, {"member": "q = 0", "note": "[VOF₂(OH)(H₂O)₂] + e⁻ ⇌ [VOF₂(OH)(H₂O)]⁻ + H₂O. Its record lists a doubt.", "ωB97M-V": 1.02, "PBE0-D3(BJ)": 0.75, "r²SCAN-D4": 0.14, "LC-ωPBE-D3(BJ)": 0.89}, {"member": "q = −1", "note": "[VO₂F₂]⁻ + H₂O + e⁻ ⇌ [VOF₂(OH)₂]²⁻.", "ωB97M-V": 0.02, "PBE0-D3(BJ)": -0.34, "r²SCAN-D4": -0.73, "LC-ωPBE-D3(BJ)": -0.22}], "agreement": {"margin": 0.05, "all methods": {"on_each_member's_sign": {"agree": 2, "disagree": 0, "too_close_to_tell": 1}, "on_each_pair's_order": {"agree": 3, "disagree": 0}}, "PBE0-D3(BJ) against ωB97M-V": {"on_each_member's_sign": {"agree": 2, "disagree": 0, "too_close_to_tell": 1}, "on_each_pair's_order": {"agree": 3, "disagree": 0}, "mean_difference": -0.313, "mean_absolute_difference_as_percent_of_the_mean_size": 32.4, "mean_absolute_difference_in_changes_between_members_as_percent_of_their_mean_size": 4.9}, "r²SCAN-D4 against ωB97M-V": {"on_each_member's_sign": {"agree": 2, "disagree": 0, "too_close_to_tell": 1}, "on_each_pair's_order": {"agree": 3, "disagree": 0}, "mean_difference": -0.83, "mean_absolute_difference_as_percent_of_the_mean_size": 85.9, "mean_absolute_difference_in_changes_between_members_as_percent_of_their_mean_size": 7.1}, "LC-ωPBE-D3(BJ) against ωB97M-V": {"on_each_member's_sign": {"agree": 2, "disagree": 0, "too_close_to_tell": 1}, "on_each_pair's_order": {"agree": 3, "disagree": 0}, "mean_difference": -0.187, "mean_absolute_difference_as_percent_of_the_mean_size": 19.3, "mean_absolute_difference_in_changes_between_members_as_percent_of_their_mean_size": 6.0}}}]}